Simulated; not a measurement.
{"formula": "InAs", "space_group": "F-43m", "property": "point defect", "of": {"defect": "Cr on In's site"}, "method": {"name": "DD-RSH-CAM supercell at one k-point, with the atoms relaxed from where r²SCAN+rVV10 left them after a search in PBEsol, and corrected for its size, with r²SCAN+rVV10's changes of energy in a larger supercell of 128 atoms", "program": "VASP 6.6.1, with our DFT code for the band gap and the permittivities, and pydefect 0.10.1 for the correction", "known_error": "Only four levels of V to Ni in semiconductors were checked, which were 0.5 eV from measured ones on average and up to 1.2; those tests had no larger supercell and no relaxation in the hybrid. This method failed a later check on impurities in Ge, which was that check's only host with a gap under 1 eV. It missed 3 of 7 measured levels, and we allowed at most a fifth. With each missed one put at a band edge, it was off by 30% of the gap on average, and a guess of mid-gap by 38%. That leaves out 23 more, which it hadn't settled or hadn't been run for. This method failed a later check on 3d metals on a host atom's site, though it would have passed without the cases in Ge. It missed 4 of 13 measured levels, and we allowed at most a fifth. With each missed one put at a band edge, it was off by 27% of the gap on average, and a guess of mid-gap by 28%. That leaves out 32 more, which it hadn't settled or hadn't been run for. Of the 8 in hosts other than Ge it missed 1, and was off by 19%, against that guess's 23%."}, "notes": ["Those differ slightly, which adds to the error of any difference between the runs, and can by itself fail a check.", "Charges from +3 to −3 were calculated, in a supercell of 54 atoms whose images lie 12.9 Å apart. There, at one mean-value k-point, away from Γ, VASP relaxed 37 defect structures with PBEsol, and then, with r²SCAN+rVV10, the best at each charge that the defect held. A relaxation stops, often at its first step in the second functional, once it is predicted to gain under 4 meV more in the first or 8 meV in the second, and that gain is counted. One that runs out of steps may have up to 50 meV left. The size correction (after Kumagai and Oba) uses a static permittivity of 14.9, from our DFT code's perturbation theory with r²SCAN. That functional gives this crystal a direct gap of only 0.15 eV, so the permittivity is a rough one, from a coarse k-mesh that avoids the points of high symmetry.", "Only the nearest neighbours are listed, so longer bonds may be left out."], "caution": "Some of these results are doubtful; see the notes after them.", "structure": {"cell": {"a": 6.082}, "sites": [["In", "4a", 0, 0, 0], ["As", "4c", 0.25, 0.25, 0.25]], "relaxed_in": "r²SCAN+rVV10", "starting_structure": "a measured one from the Crystallography Open Database"}, "values": {"host_band_gap_eV": 0.47}, "ground_state": {"method": "r²SCAN+rVV10", "program": "our DFT code", "energy_above_hull_meV_per_atom": 0, "magnetic_order": "none"}, "notes_on_the_results": {"notes": ["VASP then relaxed the perfect cell and eight of the defect's structures in DD-RSH-CAM, on the same lattice but without dispersion forces. The perfect cell's atoms hardly moved. The valence-band top is the perfect cell's highest level, moved by r²SCAN's step from its k-point to the true top, and the gap of 0.5 eV is DD-RSH-CAM's by our DFT code. DD-RSH-CAM's share of exact exchange falls from 100% at short range to 7% at long range, which is the inverse of the crystal's electronic permittivity, and is half way between at 0.4 Å.", "A carrier is widely spread in the hybrid. In so small a cell its exchange with itself and the size correction then make its level too deep, so that isn't settled. In our tests such acceptors came out 0.15 to 0.35 eV deeper than measured.", "With r²SCAN+rVV10, VASP also relaxed the states that are stable or nearly so in a larger supercell, of 128 atoms whose images lie 17.2 Å apart, and corrected them likewise. That changed their energies by −0.07 eV at +1, +0.05 eV at 0 and +0.07 eV at −1. DD-RSH-CAM wasn't run in that cell, and its energies at those charges are given the same changes. A still larger cell might move a level by up to as much again, either way.", "As the Fermi level rises through the gap, the defect's charge goes from 0 to −1. (0/−1) isn't settled, and came out 0.35 eV above the valence-band top and 0.12 eV below the conduction-band bottom. No positive state was found to be stable in the gap (though the crossing (+1/0) lies only 0.06 eV inside the valence band).", "Counting from the valence-band top, the study from r²SCAN+rVV10's energies, in HSE06's gap of 0.4 eV, has (+1/0) at 0.16 eV. That puts (+1/0) 0.27 eV below HSE06's conduction-band bottom.", "At a charge of 0, with three unpaired electrons and 84% of the atoms' spin on one Cr, it has 4 As at 2.54 to 2.57 Å, where In had 4 As at 2.63 Å. At a charge of −1, with four unpaired electrons and 94% of the atoms' spin on one Cr, it has 4 As at 2.55 Å, where In had 4 As at 2.63 Å.", "In DD-RSH-CAM some of the charge is in a band at a charge of +3 and −3, so those are left out.", "The defect's own relaxation in DD-RSH-CAM gained 0.18 eV at +1, 0.12 eV at 0, 0.11 eV at −1 and 0.04 eV at −2. At a charge of 0 a carrier has a wide orbital, which in so small a cell gains up to 0.12 eV too much by exchange with itself, so it may be bound that much less.", "At a charge of +1 at least one starting structure didn't settle, or rearranged the whole cell, and is left out. Where Cr has a partly filled d or f shell, its levels are less sure, since its starting structures and spins come from semilocal functionals, and a hybrid too can misplace such a shell.", "The functionals r²SCAN+rVV10, HSE06 and DD-RSH-CAM disagree on whether this defect can turn positive (a donor level) or negative (an acceptor level): in r²SCAN+rVV10 and HSE06 it is stable at a charge of +1 and 0; in DD-RSH-CAM at 0 and −1. A level counts here however deep it is, and needn't dope the crystal. The one level that can be compared is (+1/0): r²SCAN+rVV10 and HSE06 put it 35% and 7% of the way up their gaps, and differ by 28% of the gap. Levels that aren't settled in DD-RSH-CAM are left out of this comparison, and the functionals may differ more on those. These results aren't independent: each hybrid starts from r²SCAN+rVV10's structures and spins and tries no other charge, and r²SCAN+rVV10 takes HSE06's band edges.", "Across a series of dopants on In's site in this crystal, r²SCAN+rVV10 and HSE06 only partly agree on the trend of the levels that both give as values. Among 14 dopants, 27 pairs of those levels have the same charges and lie at least 5% of the gap apart in some functional, and both put 20 of these pairs in the same order. That leaves out any level that one of them doesn't settle, on which they may agree less. On whether a dopant can turn positive, negative, both or neither anywhere in the gap, they agree for 20 of the 21 whose stable charges both give. DD-RSH-CAM has too few of those levels to be compared.", "The remaining notes are on the crystal's structure and ground state.", "In r²SCAN+rVV10, a gap as narrow as this crystal's is often half the real one, or less."]}, "run_times": {"this_property": ["Our DFT code, r²SCAN DFPT permittivity and Born charges with their ground state (2 atoms, 9×9×9 k-mesh, 14×14×14 k-mesh for the density and further k-points of its own for the field's response): 18 s on 4 vCPUs (Intel Xeon).", "Our DFT code, RPA@r²SCAN dielectric matrix at one q-point with its ground state (2 atoms, 2×2×2 k-mesh, 505 empty bands, 150 eV screening cutoff): 3 s on 4 vCPUs (Intel Xeon).", "Our DFT code, DD-RSH-CAM single point (2 atoms, 7×7×7 k-mesh): 9 s on 16 vCPUs (Intel Xeon).", "Our DFT code, DD-RSH-CAM's screened stand-in single point with band energies, 2 runs (2 atoms, 7×7×7 k-mesh): 13 s (bands at 1 k-point) and 17 s (bands at 2 k-points) on 16 vCPUs (Intel Xeon).", "Our DFT code, r²SCAN single point, 2 runs (2 atoms): 2 s (6×6×6 k-mesh) and 6 s (9×9×9 k-mesh) on 4 vCPUs (AMD EPYC 9R45).", "Our DFT code, r²SCAN single point with band energies, 4 runs (2 atoms, 7×7×7 k-mesh): from 3 s (bands at 2 k-points) to 5 s (bands at 4 k-points) on 4 vCPUs, summing to 16 s.", "Our DFT code, HSE06 single point with band energies, 2 runs (2 atoms, 7×7×7 k-mesh): 5 s (bands at 1 k-point) and 17 s (bands at 2 k-points) on 16 vCPUs (AMD EPYC).", "Our DFT code, r²SCAN DFPT permittivity and Born charges with their ground state (2 atoms, 5×5×5 k-mesh): 16 s on 4 vCPUs (Intel Xeon Platinum 8488C).", "Our DFT code, r²SCAN DFPT Γ-point phonons with their ground state (2 atoms, 5×5×5 k-mesh): 31 s on 4 vCPUs (Intel Xeon Platinum 8259CL).", "pydefect, finite-size charge corrections, 49 runs: 2 to 4 s each on 4 vCPUs, summing to 1.9 min.", "Its runs, timed or not, include those on the perfect crystal, and the semilocal search for the defect's structures."]}}